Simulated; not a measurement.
{"formula": "Hg2PdBr8", "space_group": "C2/m", "property": "orbital make-up of the electronic states", "method": {"name": "r²SCAN+rVV10, with Löwdin's projections of the states", "program": "our DFT code", "known_error": "In our tests on 61 crystals, our DFT code and VASP agreed within 0.05 eV on a centre and 1 point on a share nine times in ten, but another choice of orbitals often changes a share by 10 to 60% of itself, and typically moves a centre by 0.1 eV, or by 0.3 for an early metal's d and 0.7 for a metal's p."}, "notes": ["Our DFT code projects the states on free atoms' orbitals, made orthogonal by Löwdin's method, and our own script averages over energy, so counts and shares are approximate.", "A shell's centre is the mean energy of the middle 80% of its filled states, over all its element's atoms, and its marks are the means around their 10% and 90% points. Its count includes its share of the bonds, so a formally empty shell has one too.", "Energies are from the valence-band top, and states are counted down to −12 eV, or −17 for Hg 5d and Br 4p. A shell may have gaps between its marks, so its centre is a mean and needn't be a level. Weight in a distant band can pull a mark far out, and the centre too.", "The shares of the highest filled and the lowest empty state are means over any states that are degenerate with them. Those within 0.3 eV can differ, since a flatter band nearby can outweigh that state.", "The rest of the states lies in shells that aren't named, such as most elements' outer s, or in no orbital, as between the atoms. Most metals' empty p shells aren't projected on, so their neighbours' counts and shares take in part of that weight.", "These states are calculated without spin–orbit coupling, which would split Br 4p and Hg 5d.", "The remaining notes are on the crystal's structure and ground state.", "With spin–orbit coupling a gap in r²SCAN+rVV10 is usually too narrow, so it needn't be nearer the real one than the gap without."], "caution": "The crystal's structure or ground state is in some doubt; see the notes after the results.", "values": {"filled_shells": {"Hg 5d": {"electrons_per_atom": 10.0, "centre_eV": -5.84, "lower_mark_eV": -6.2, "upper_mark_eV": -4.3}, "Pd 4d": {"electrons_per_atom": 8.6, "centre_eV": -3.61, "lower_mark_eV": -4.8, "upper_mark_eV": -1.3}, "Br 4p": {"electrons_per_atom": 5.3, "centre_eV": -1.84, "lower_mark_eV": -4.6, "upper_mark_eV": -0.4}}, "shares_within_0.3_eV_of_the_valence_band_top_percent": {"Br 4p": 95, "Hg 5d": 3, "Pd 4d": 1, "the rest": 1}, "shares_within_0.3_eV_of_the_conduction_band_bottom_percent": {"Br 4p": 66, "Pd 4d": 30, "Hg 5d": 1, "the rest": 4}, "shares_of_the_highest_filled_state_percent": {"Br 4p": 96, "Hg 5d": 3, "the rest": 1}, "shares_of_the_lowest_empty_state_percent": {"Br 4p": 64, "Pd 4d": 30, "Hg 5d": 1, "the rest": 5}}, "structure": {"cell": {"a": 13.68, "b": 7.185, "c": 6.751, "beta": 95.61}, "sites": [["Hg", "4i", 0.1622, 0, 0.5023], ["Pd", "2a", 0, 0, 0], ["Br", "4i", 0.1684, 0, 0.8881], ["Br", "4i", 0.3337, 0, 0.3787], ["Br", "8j", 0.0565, 0.2444, 0.2473]], "relaxed_in": "r²SCAN+rVV10", "starting_structure": "a calculated one from the Alexandria database"}, "ground_state": {"method": "r²SCAN+rVV10", "program": "our DFT code", "energy_above_hull_meV_per_atom": 44, "magnetic_order": "none"}, "notes_on_the_results": {"notes": ["The remaining notes are on the crystal's structure and ground state.", "The crystal's relaxation moved far from the starting structure.", "In our tests on compounds of Rh, Ir, Pd, Pt or Au with oxygen or a halogen, so narrow a gap in r²SCAN+rVV10 was typically 45 to 65% narrower than HSE06's, which may itself be too wide."]}, "run_times": {"this_property": ["Our DFT code, r²SCAN+rVV10 single point with density of states (11 atoms, 5×5×5 k-mesh, 9×9×9 k-mesh for the density of states): 38 s on 16 vCPUs (Intel Xeon)."]}}